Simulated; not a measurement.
{"formula": "Ga4As3P", "space_group": "P-43m", "property": "phonon spectrum", "method": {"name": "harmonic phonons by finite displacements in r²SCAN", "program": "The DFT code for the forces and phonopy 4.13 for the interpolation, with our own scripts for the force constants and sums", "known_error": "In our tests of r²SCAN on insulators without moments, the highest optical frequency at Γ, without any longitudinal shift, was typically 1.3% from the measured one (91 crystals) and the entropy at 298 K 1.2% (62), with nine in ten within about 6 and 4%, but one soft polar mode was 30% too low."}, "notes": ["The force constants are from frozen waves at 6 distinct wavevectors, on a superlattice that is at least 19 Å across.", "The LO–TO splitting is from Born charges and ε∞ found by perturbation theory with r²SCAN.", "The optical frequencies at Γ are without the shift of the longitudinal modes.", "The sums over the modes are given whether or not the crystal survives to each temperature, and leave out anharmonicity and thermal expansion.", "An instability between the calculated wavevectors could be missed, as could a weak one to a uniform strain.", "The Debye temperature is that of a Debye spectrum with the same mean frequency, and can lie far from the usual one, which rests on the sound waves.", "The dispersion's lines are in the reciprocal axes of the conventional cell, and run from Γ up to the wave that doubles the primitive cell. A point with * is interpolated, which is least sure for the lowest branches, and can make a real mode imaginary. At ζ = 0 the longitudinal modes have their shift for that direction.", "The remaining notes are on the crystal's structure and ground state.", "The gap in r²SCAN is typically 20 to 30% too narrow, by our tests."], "structure": {"cell": {"a": 5.611}, "sites": [["Ga", "4e", 0.2457, 0.2457, 0.2457], ["As", "3c", 0, 0.5, 0.5], ["P", "1a", 0, 0, 0]], "relaxed_in": "r²SCAN", "starting_structure": "an ordered model of a disordered alloy, made by putting other elements into a structure from the Materials Project or the Crystallography Open Database and relaxing it with the learned potential PET-OMat"}, "values": {"has_imaginary_modes": false, "highest_frequency_cm-1": 357, "optical_frequencies_at_gamma_cm-1": [85, 85, 85, 91, 91, 91, 236, 236, 236, 238, 242, 242, 254, 254, 254, 264, 264, 264, 342, 342, 342], "highest_longitudinal_frequency_at_gamma_cm-1": 355, "frequencies_at_zone_boundary_cm-1": {"R": [65, 65, 66, 66, 66, 73, 73, 73, 209, 220, 220, 220, 239, 248, 248, 248, 261, 261, 261, 262, 262, 342, 342, 342], "X": [73, 73, 79, 79, 108, 108, 118, 123, 135, 151, 205, 207, 215, 215, 255, 256, 256, 263, 263, 265, 282, 343, 343, 357], "M": [77, 78, 84, 84, 108, 111, 111, 118, 161, 172, 173, 173, 240, 244, 244, 249, 256, 257, 266, 266, 273, 345, 345, 351]}, "dispersion_cm-1": {"(ζ, 0, 0)": {"ζ = 0": [0, 0, 0, 85, 85, 85, 91, 91, 91, 236, 236, 236, 238, 242, 242, 254, 254, 254, 264, 264, 276, 342, 342, 355], "ζ = 1/8*": [26, 26, 36, 86, 86, 90, 94, 94, 96, 220, 232, 232, 235, 237, 251, 254, 255, 255, 264, 264, 276, 342, 342, 354], "ζ = 1/4*": [48, 48, 72, 85, 85, 100, 100, 101, 108, 197, 224, 225, 225, 226, 255, 257, 257, 260, 264, 264, 277, 343, 343, 355], "ζ = 3/8*": [65, 65, 82, 82, 105, 106, 106, 113, 122, 172, 212, 213, 218, 218, 255, 257, 257, 263, 263, 264, 280, 343, 343, 356], "ζ = 1/2": [73, 73, 79, 79, 108, 108, 118, 123, 135, 151, 205, 207, 215, 215, 255, 256, 256, 263, 263, 265, 282, 343, 343, 357]}, "(ζ, ζ, 0)": {"ζ = 0": [0, 0, 0, 85, 85, 85, 91, 91, 91, 236, 236, 236, 238, 242, 242, 254, 254, 254, 264, 264, 276, 342, 342, 355], "ζ = 1/8*": [28, 37, 54, 87, 88, 92, 94, 94, 103, 217, 217, 230, 232, 246, 247, 254, 257, 257, 264, 264, 276, 342, 342, 354], "ζ = 1/4": [51, 68, 88, 92, 98, 100, 102, 105, 121, 189, 190, 214, 223, 246, 246, 254, 259, 259, 264, 265, 276, 343, 344, 355], "ζ = 3/8*": [68, 87, 87, 89, 97, 109, 109, 122, 142, 171, 175, 192, 230, 245, 245, 255, 255, 257, 265, 267, 274, 344, 345, 353], "ζ = 1/2": [77, 78, 84, 84, 108, 111, 111, 118, 161, 172, 173, 173, 240, 244, 244, 249, 256, 257, 266, 266, 273, 345, 345, 351]}, "(ζ, ζ, ζ)": {"ζ = 0": [0, 0, 0, 85, 85, 85, 91, 91, 91, 236, 236, 236, 238, 242, 242, 254, 254, 254, 264, 264, 276, 342, 342, 355], "ζ = 1/8*": [36, 36, 70, 85, 89, 89, 100, 100, 105, 214, 214, 214, 241, 244, 244, 254, 258, 258, 264, 264, 276, 342, 342, 354], "ζ = 1/4*": [57, 57, 83, 87, 87, 111, 111, 118, 136, 188, 190, 190, 239, 243, 243, 255, 260, 260, 266, 266, 272, 343, 343, 353], "ζ = 3/8*": [65, 65, 74, 78, 78, 88, 88, 96, 186, 199, 203, 203, 241, 245, 245, 258, 260, 261, 261, 265, 265, 343, 343, 347], "ζ = 1/2": [65, 65, 66, 66, 66, 73, 73, 73, 209, 220, 220, 220, 239, 248, 248, 248, 261, 261, 261, 262, 262, 342, 342, 342]}}, "density_of_states": {"bin_width_cm-1": 20, "percent_of_modes": [0, 0, 2, 8, 14, 9, 2, 1, 3, 7, 3, 6, 18, 14, 0, 0, 0, 12]}, "mean_frequency_cm-1": 198, "mean_frequency_by_element_cm-1": {"Ga": 177, "As": 191, "P": 306}, "debye_temperature_of_the_mean_frequency_K": 381, "widest_gap_cm-1": 60, "branch_groups": [{"branches": 21, "range_cm-1": [0, 282], "kinetic_energy_percent": {"Ga": 55, "As": 43}}, {"branches": 3, "range_cm-1": [342, 357], "kinetic_energy_percent": {"P": 81, "Ga": 18}}], "zero_point_energy_meV_per_atom": 36.9, "vibrational_free_energy_meV_per_atom": {"50 K": 36, "100 K": 33, "200 K": 17, "298 K": -10, "600 K": -134, "1000 K": -357}, "vibrational_entropy_J_per_K_mol_atoms": {"50 K": 3.0, "100 K": 9.6, "200 K": 21.7, "298 K": 30.5, "600 K": 47.1, "1000 K": 59.6}, "isochoric_heat_capacity_J_per_K_mol_atoms": {"50 K": 6.0, "100 K": 13.6, "200 K": 20.7, "298 K": 22.8, "600 K": 24.4, "1000 K": 24.7}, "isochoric_specific_heat_at_298_K_J_per_g_K": 0.342, "mean_on_site_force_constant_N_per_m": {"Ga": 157, "As": 188, "P": 185}, "rms_displacement_along_one_axis_at_298_K_Å": {"Ga": 0.088, "As": 0.081, "P": 0.081}, "rms_displacement_along_one_axis_at_0_K_Å": {"Ga": 0.042, "As": 0.039, "P": 0.047}}, "ground_state": {"method": "r²SCAN", "program": "dft", "energy_above_hull_meV_per_atom": 5, "magnetic_order": "none"}, "notes_on_the_results": {"notes": ["The zone's boundary is listed only where a wave doubles the cell. The softest mode there has 50% of its kinetic energy on Ga and 50% on As. As moves furthest."]}, "run_times": {"this_property": ["r²SCAN single point, 5 runs (8 atoms, 128 k-points): 7 to 13 s each on 4 vCPUs (AMD EPYC), summing to 58 s.", "r²SCAN single point, 24 runs: from 13 s (16 atoms, 64 k-points) to 31 s (32 atoms, 32 k-points) on 16 vCPUs (AMD EPYC), summing to 9.0 min.", "r²SCAN DFPT permittivity and Born charges with their ground state (8 atoms, 128 k-points, 432-point k-mesh for the density and further k-points of its own for the field's response): 2.8 min on 4 vCPUs (AMD EPYC).", "phonopy, phonon spectrum and thermal properties from given force constants (8 atoms): 2 s on 4 vCPUs (Intel Xeon).", "phonopy, phonon density of states from given force constants (8 atoms): 1 s on 4 vCPUs (Intel Xeon).", "phonopy, phonon dispersion from given force constants (8 atoms): 1 s on 4 vCPUs (Intel Xeon).", "Together these used 2.7 vCPU-hours."]}}